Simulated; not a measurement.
{"formula": "TbAgAs2", "space_group": "Pnma", "property": "surface energy and work function", "of": {"face": "(0 0 1)", "termination": "As, with TbAgAs at 0.10 Å beneath it as cut"}, "method": {"name": "r²SCAN on a slab", "program": "our DFT code", "known_error": "In our r²SCAN tests, work functions were 0.2 eV too low on average and up to 0.7 (37 faces of 16 crystals), and five elements' mean surface energies within 21% of measurement; compounds' are untested."}, "notes": ["The surface stress is rough: in our test on one face of a metal, it went from 0.8 to 1.9 N/m with the mesh and the thickness.", "The cut breaks 14.4 Tb–As (2.95 to 3.15 Å), 4.8 Ag–Ag (2.80 Å), 4.8 Ag–As (2.78 Å), 4.8 Tb–Ag (3.49 Å) and 2.4 As–As (2.58 Å) bonds per nm², besides 2.4 As–As (3.05 Å) contacts, for the two new faces together.", "The slab is bare and stoichiometric. A learned potential (PET-OMat) chose its cut and starting positions, from which r²SCAN relaxed it. A reconstruction may have been missed, and no other thickness was tried.", "The remaining notes are on the crystal's structure and ground state.", "Tb is calculated as trivalent, with its 4f electrons held in the core, so their moment and levels are left out. Its PAW file is pslibrary's, regenerated with an added f projector that was set by agreement with VASP."], "structure": {"cell": {"a": 21.023, "b": 3.956, "c": 3.975}, "sites": [["Tb", "4c", 0.1134, 0.25, 0.2326], ["Ag", "4c", 0.2499, 0.25, 0.7311], ["As", "4c", 0.0014, 0.25, 0.7077], ["As", "4c", 0.3425, 0.25, 0.232]], "relaxed_in": "r²SCAN", "starting_structure": "a calculated one from the Materials Project", "slab": {"atoms": 48, "thickness_A": 11.9, "surface_cell": {"a": 3.96, "b": 21.02, "gamma": 90.0}}}, "values": {"surface_energy_J_per_m2": 1.24, "work_function_eV": 3.99, "tensile_surface_stress_averaged_over_directions_N_per_m": 0.4, "outer_atoms_move_out_from_slab_middle_A": {"As": -0.34}}, "ground_state": {"method": "r²SCAN", "program": "our DFT code", "energy_above_hull_meV_per_atom": 29, "magnetic_order_without_4f_moments": "none"}, "notes_on_the_results": {"notes": ["Another cut of this face gives 1.21 J/m²."]}, "run_times": {"this_property": ["The learned potential PET-OMat, first guess at the structure, which DFT may not use (16 atoms): 8 s on 4 vCPUs (Intel Xeon).", "The learned potential PET-OMat, screening and relaxations of candidate slabs, 3 runs (at most 112 atoms): from 41 s (1 face) to 5.9 min (15 faces) on 16 vCPUs (AMD EPYC), summing to 7.5 min.", "Our DFT code, r²SCAN relaxation in a fixed cell, 5 runs (cell with vacuum): from 39 s (16 atoms, 100 k-points, 5 steps) to 4.5 min (80 atoms, 14 k-points, 6 steps) on 16 vCPUs, summing to 11 min.", "Our DFT code, r²SCAN single point, 9 runs: from 33 s (16 atoms, 714 k-points) to 4.4 min (80 atoms, 30 k-points, cell with vacuum) on 16 vCPUs, summing to 15 min.", "Together these used 8.8 vCPU-hours.", "These runs were for 5 cuts of its faces together."]}}